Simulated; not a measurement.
{"formula": "RbMgBO3", "space_group": "P2_13", "property": "dielectric response", "method": {"name": "r²SCAN perturbation theory, at 0 K", "program": "dft", "known_error": "In our tests against measurements, in r²SCAN, electronic permittivities of main-group and closed-shell compounds were typically 4% too high (65 crystals), and static ones under 20 were 4% off (85, mostly measured at room temperature)."}, "notes": ["The indices and the reflectance, at normal incidence, hold well below the gap and above the vibrations, and the polarisability is by Clausius and Mossotti's relation.", "Tensors have x along a and y in the plane of a and b, and a Born tensor is that of the atom at its site's listed position, with a row for each direction of the field.", "The listed frequencies are harmonic, at Γ and transverse, with each degenerate set given once. Stability away from Γ wasn't calculated.", "The static permittivity is for a cell that keeps its shape, so it leaves out any part from a piezoelectric strain.", "The remaining notes are on the crystal's structure and ground state.", "The gap in r²SCAN is typically 20 to 30% too narrow, by our tests."], "structure": {"cell": {"a": 6.936}, "sites": [["Rb", "4a", 0.1079, 0.1079, 0.1079], ["Mg", "4a", 0.39, 0.39, 0.39], ["B", "4a", 0.8531, 0.8531, 0.8531], ["O", "12b", 0.0002, 0.347, 0.7797]], "relaxed_in": "r²SCAN", "starting_structure": "a calculated one from the Materials Project"}, "values": {"static_permittivity": 5.86, "electronic_permittivity": 2.47, "ionic_permittivity": 3.4, "refractive_index": 1.57, "principal_refractive_indices": [1.571, 1.571, 1.571], "birefringence": 0.0, "reflectance_below_the_gap": 0.049, "electronic_polarisability_Å3_per_formula_unit": 6.54, "static_permittivity_tensor": [[5.86, 0, 0], [0, 5.86, 0], [0, 0, 5.86]], "electronic_permittivity_tensor": [[2.47, 0, 0], [0, 2.47, 0], [0, 0, 2.47]], "born_charges_e": [{"site": "Rb", "mean": 1.25, "tensor": [[1.25, 0.1, 0.05], [0.05, 1.25, 0.1], [0.1, 0.05, 1.25]]}, {"site": "Mg", "mean": 1.94, "tensor": [[1.94, -0.17, -0.21], [-0.21, 1.94, -0.17], [-0.17, -0.21, 1.94]]}, {"site": "B", "mean": 1.65, "tensor": [[1.65, -0.65, -0.65], [-0.65, 1.65, -0.65], [-0.65, -0.65, 1.65]]}, {"site": "O", "mean": -1.61, "tensor": [[-1.72, -0.2, 0.42], [-0.23, -1.46, -0.17], [0.46, -0.12, -1.66]]}], "infrared_active_frequencies_cm-1": [89, 98, 134, 192, 206, 230, 240, 270, 289, 355, 396, 629, 651, 746, 930, 1320, 1336], "permittivity_that_each_adds": [0.01, 0.2, 1.19, 0.03, 0.01, 0.22, 0.02, 0.03, 0.01, 1.38, 0.03, 0.04, 0.0, 0.04, 0.0, 0.0, 0.19], "other_optical_frequencies_cm-1": [83, 104, 141, 142, 231, 241, 330, 356, 617, 738, 932, 1313], "highest_polar_longitudinal_frequency_cm-1": 1391}, "ground_state": {"method": "r²SCAN", "program": "dft", "energy_above_hull_meV_per_atom": 0, "magnetic_order": "none"}, "notes_on_the_results": {"notes": ["Of the 3.40 that the ions add to the mean permittivity, 1.38 comes from the vibration at 355 cm⁻¹ (kinetic energy 70% Mg and 26% O) and 1.19 from that at 134 cm⁻¹ (56% Rb, 27% O and 12% Mg). The lowest vibration that adds 0.1 or more is at 98 cm⁻¹ (90% Rb), and adds 0.20. The polar vibrations' mean frequency, weighted by what each adds and taken over inverse squares, is 180 cm⁻¹.", "The lowest optical vibration's kinetic energy is 96% Rb, and the highest one's 73% B and 26% O."]}, "run_times": {"this_property": ["r²SCAN DFPT Γ-point phonons, permittivity and Born charges with their ground state (24 atoms, 32 k-points, further k-points of its own for the field's response): 34 s on 16 vCPUs (AMD EPYC)."]}}